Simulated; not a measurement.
{"formula": "TlMo6O17", "space_group": "P-3m1", "property": "surface energy and work function", "of": {"face": "(1 0 -1 1)", "terminations": ["TlO2, with Mo at 0.44 Å beneath it as cut", "Mo, with O at 0.17 Å beneath it as cut"]}, "method": {"name": "r²SCAN on a slab", "program": "dft", "known_error": "In our r²SCAN tests, work functions were 0.2 eV too low on average and up to 0.7 (37 faces of 16 crystals), and five elements' mean surface energies within 21% of measurement; compounds' are untested."}, "notes": ["The surface stress is rough: in our test on one face of a metal, it went from 0.8 to 1.9 N/m with the mesh and the thickness.", "The cut breaks 7.3 Mo–O (1.87 to 2.11 Å) and 7.3 Tl–O (2.98 to 3.21 Å) bonds per nm², for the two new faces together.", "The slab's two sides differ, so its energy and stress are their means, and any pair of numbers is in the order of the terminations.", "The slab's atoms weren't shaken in DFT, so any distortion that orders the orbitals at the face may have been missed. In our tests with a U on six faces whose ions have a choice of orbitals, shaking lowered two surface energies, by 12 and 23%.", "The slab is bare and stoichiometric. A learned potential (PET-OMat) chose its cut and starting positions, from which r²SCAN relaxed it, with its middle held. A reconstruction may have been missed, and no other thickness was tried.", "The values leave out spin–orbit coupling."], "caution": "Some of these results are doubtful; see the notes after them.", "values": {"mean_surface_energy_J_per_m2": 0.87, "work_function_eV": [5.15, 5.67], "mean_tensile_surface_stress_averaged_over_directions_N_per_m": 0.3, "outer_atoms_move_out_from_slab_middle_A": [{"Tl": -0.19, "O": 0.27}, {"Mo": -0.33}]}, "structure": {"cell": {"a": 5.543, "c": 14.039}, "sites": [["Tl", "1a", 0, 0, 0], ["Mo", "2c", 0, 0, 0.2866], ["Mo", "2d", "1/3", "2/3", 0.1414], ["Mo", "2d", "1/3", "2/3", 0.569], ["O", "2d", "1/3", "2/3", 0.0184], ["O", "3f", 0.5, 0, 0.5], ["O", "6i", 0.1587, 0.8413, 0.1827], ["O", "6i", 0.1637, 0.8363, 0.6535]], "relaxed_in": "r²SCAN", "starting_structure": "a calculated one from the Materials Project", "slab": {"atoms": 72, "thickness_A": 13.6, "surface_cell": {"a": 5.54, "b": 15.09, "gamma": 79.4}}}, "ground_state": {"method": "r²SCAN", "program": "dft", "energy_above_hull_meV_per_atom": 0, "magnetic_order": "none"}, "notes_on_the_results": {"notes": ["Relaxed in a learned potential, the crystal itself gains a little by distorting, which may have lowered this surface energy by up to 0.05 J/m².", "In r²SCAN+U (U = 2.7 eV on Mo) the crystal is a metal. Here it's relaxed and cut without the U, which our slabs keep only for closed shells, or for magnets with a clear gap. The slab's d or f electrons may still have settled in other orbitals than the crystal's, which isn't checked directly.", "Another cut of this face gives 0.81 J/m², as the mean of its two sides.", "The remaining notes are on the crystal's structure and ground state.", "The ground state's Fermi level lies about 0.9 eV above a gap of about 1.5 eV, with 3 electrons between them for every 24 atoms."]}, "run_times": {"this_property": ["The learned potential PET-OMat, first guess at the structure, which DFT may not use (24 atoms): 24 s on 4 vCPUs (Intel Xeon).", "The learned potential PET-OMat, screening and relaxations of candidate slabs, 4 runs: from 2.5 min (at most 112 atoms, 1 face) to 8.8 min (at most 112 atoms, 10 faces) on 16 vCPUs, summing to 21 min.", "r²SCAN relaxation in a fixed cell (48 atoms, 28 k-points, cell with vacuum, 6 steps): 28 s on 16 vCPUs (Intel Xeon 6975P-C).", "r²SCAN single point (48 atoms, 60 k-points, cell with vacuum): 1.8 min on 4 vCPUs (AMD EPYC 9R45).", "r²SCAN single point (48 atoms, 300 k-points): 1.9 min on 16 vCPUs (Intel Xeon).", "r²SCAN relaxation in a fixed cell, 3 runs (72 atoms, 21 k-points, cell with vacuum): from 3.9 min (8 steps) to 6.5 min (9 steps) on 16 vCPUs (Intel Xeon), summing to 17 min.", "r²SCAN single point, 5 runs: from 34 s (24 atoms, 680 k-points) to 5.7 min (72 atoms, 40 k-points, cell with vacuum) on 16 vCPUs, summing to 15 min.", "Together these used 15 vCPU-hours.", "These runs were for 4 cuts of its faces together."]}}